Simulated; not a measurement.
{"formula": "Ag5AsSe4Cl2", "space_group": "Amm2", "property": "effective masses", "method": {"name": "r²SCAN+rVV10 without spin–orbit coupling or phonons, as the bare bands' conductivity masses, averaged over each edge's carriers at 300 K", "program": "The DFT code and BoltzTraP2 26.3.1"}, "notes": ["A carrier's mass is the harmonic mean over directions.", "The distance to the next band is the least at one k-point, among the states within 0.1 eV of the edge.", "Coordinates of k are in the reciprocal axes of the conventional cell.", "The remaining notes are on the crystal's structure and ground state.", "r²SCAN+rVV10 puts Cu's and Ag's filled d levels too high, so such a compound's gap is typically 0.6 to 1.1 eV too narrow, and can close."], "caution": "Some of these results are doubtful; see the notes after them.", "values": {"electron_mass_mₑ": 0.24, "electron_masses_by_direction_mₑ": {"along b": 0.2, "along a": 0.24, "along c": 0.33}, "electron_density_of_states_mass_mₑ": 0.23, "effective_density_of_conduction_states_at_300_K_per_cm3": 2.8e+18, "conduction_bottom_at": "Γ", "distance_to_the_next_conduction_band_eV": 1.4, "hole_mass_mₑ": 1.1, "hole_masses_by_direction_mₑ": {"along c": 0.74, "along b": 1.0, "along a": 2.4}, "hole_density_of_states_mass_mₑ": 2.3, "effective_density_of_valence_states_at_300_K_per_cm3": 8.7e+19, "valence_top_at": "near k = (0.5, 1, 0.33)", "distance_to_the_next_valence_band_eV": 0.19}, "structure": {"cell": {"a": 7.764, "b": 11.82, "c": 6.137}, "sites": [["Ag", "2a", 0, 0, 0], ["Ag", "8f", 0.2657, 0.2031, 0.5324], ["As", "2b", 0.5, 0, 0.9253], ["Se", "4c", 0.2487, 0, 0.7127], ["Se", "4e", 0.5, 0.1567, 0.1656], ["Cl", "4d", 0, 0.171, 0.2712]], "relaxed_in": "r²SCAN+rVV10", "starting_structure": "a calculated one, made by putting other elements into a structure from the Materials Project or the Crystallography Open Database and relaxing it with the learned potential PET-OMat"}, "ground_state": {"method": "r²SCAN+rVV10", "program": "dft", "energy_above_hull_meV_per_atom": 11, "magnetic_order": "none"}, "notes_on_the_results": {"notes": ["The gap of these bands, 0.79 eV, is well under HSE06's with spin–orbit coupling, 1.41, so a light band's mass is probably too light."], "on_the_method": {"known_error": "These bands' gap is far from HSE06's, which our tests don't cover, and a light band's mass can then be off by a factor of two or more."}}, "run_times": {"this_property": ["r²SCAN+rVV10 single point with band energies, 6 runs (12 atoms, 90 k-points): from 10 s (bands at 51 k-points) to 64 s (bands at 320 k-points) on 16 vCPUs, summing to 4.3 min.", "BoltzTraP2, band interpolation and Boltzmann transport (12 atoms, 5 bands, 604 irreducible k-points): 32 s on 4 vCPUs (AMD EPYC).", "Together these used 71 vCPU-minutes."]}}